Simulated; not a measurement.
{"formula": "MgFe6P4", "space_group": "P-6m2", "property": "optical response and colour of a metal", "method": {"name": "r²SCAN", "program": "dft", "known_error": "In our tests on 21 metals, its reflectance near 633 nm missed the measured one by 4 percentage points in the median, but by 19 to 28 in copper, TiN and AuAl₂, and in an earlier test by 38 in VN."}, "notes": ["The spectrum is that of independent particles, without local fields or spin–orbit coupling. The free electrons' damping isn't calculated, but taken as 0.1 eV. The transitions between bands are smeared by 0.1 eV, and their lifetimes, which would smooth peaks and dips, are left out.", "A reflectance is a flat surface's at normal incidence, and the colour is that of its mirror reflection in daylight. They and ε are means over polarisations. The film is free-standing and has that mean ε, and the sunlight is AM1.5G. The sphere is far smaller than the wavelength, and a value for a range is a mean over photon energy.", "These are the figures of the magnetic order that is given, and can change much with that order. The plasma energy and colour can be far off if the moments are false. Its magnetic order, with its orbitals, has less symmetry than the structure, and so adds to any difference between polarisations. Domains, or warmth, would average that part out.", "The lowest plasmon is taken as the first energy at which ε₁ rises through zero with an ε₂ under 2, or under 5 if that zero is sharp. The strongest peak of energy loss can lie far higher. Over 8 eV ε₁ often grazes zero, so the plasmon can be many eV wide, and another zero could have counted. Its energy hasn't been tested against measurement.", "The remaining notes are on the crystal's structure and ground state.", "r²SCAN puts the magnetic metals Cr, Fe and Co too low in energy beside many of their compounds, so one that has been made can seem unstable, most of all where that element is among its competing phases.", "r²SCAN can give a metal moments that are too large, or that the real one lacks, and can choose the wrong order."], "caution": "The crystal's structure or ground state is in some doubt; see the notes after the results.", "values": {"unscreened_plasma_energy_of_free_electrons_eV": 1.62, "polarisation_of_plasmon_and_onset": "none, as they are those of the mean ε", "lowest_plasmon_eV": 21.84, "interband_onset_eV": null, "reflectance_percent": {"450 nm": 46, "550 nm": 48, "633 nm": 49, "650 nm": 49}, "permittivity_at_633_nm": {"ε1": 5.0, "ε2": 18}, "interband_ε2": {"0.5 eV": 60, "0.75 eV": 45, "1 eV": 42, "1.25 eV": 31, "1.5 eV": 22, "2 eV": 18, "3 eV": 14, "5 eV": 8.7}, "colour_CIELAB": {"L*": 75, "a*": 0, "b*": 2, "C*": 2}, "sunlight_absorbed_by_an_opaque_piece_percent": 47, "daylight_through_a_10_nm_film_percent": 25, "width_of_hyperbolic_range_eV": null, "absorption_of_a_small_sphere_in_water_um2_per_um3": {"400 to 700 nm": 14, "700 to 1350 nm": 5.3}, "mean_interband_ε2_from_800_to_2500_nm": 39}, "structure": {"cell": {"a": 6.785, "c": 3.313}, "sites": [["Mg", "1a", 0, 0, 0], ["Fe", "3j", 0.5368, 0.4632, 0], ["Fe", "3k", 0.1987, 0.8013, 0.5], ["P", "1c", "1/3", "2/3", 0], ["P", "3k", 0.8213, 0.1787, 0.5]], "relaxed_in": "r²SCAN", "starting_structure": "a calculated one, made by putting other elements into a structure from the Materials Project or the Crystallography Open Database and relaxing it with the learned potential PET-OMat"}, "ground_state": {"method": "r²SCAN", "program": "dft", "energy_above_hull_meV_per_atom": 41, "magnetic_order": "ferrimagnetic", "kind_of_order_is_decided_in_this_method": false}, "notes_on_the_results": {"notes": ["The mean ε₁ first rises through zero at 1.36 eV, but with an ε₂ of 26 that is too damped to count as a plasmon. The lowest zero that is sharp, or has little loss, is the plasmon at 21.84 eV.", "The mean ε₂ of the transitions between bands is already over 1 at 0.3 eV, the lowest energy that is looked at, so no onset is given. A clear window, in which it stays under 1 just above the plasmon, is looked for only where the plasmon lies under 5 eV.", "At 633 nm, depending on the polarisation, the reflectance runs from 47 to 51%, a contrast of 4 points.", "The absorption of a small sphere of it in water has no strong, clear peak between 0.5 and 5 eV, but rises to 49 μm² per μm³ by 5 eV. The sphere's plasmon needs ε₁ near −3.5 and a small ε₂.", "From 1.04 eV to 1.70 eV, ε₁ is negative for one polarisation and positive for another, and that is the widest of several such stretches. But to count as hyperbolic it has to be larger in size than ε₂ in both, and no such range is 0.05 eV wide. Within that stretch it comes nearest at 1.17 eV, where ε is −0.48 + 39i across c and 4.3 + 28i along c.", "The order of its spins splits polarisations that the structure makes alike, so its contrast between polarisations and any hyperbolic range may owe something to that order, and aren't given as values.", "The remaining notes are on the crystal's structure and ground state.", "The magnetic order is undecided, since the lowest states are too close to rank with confidence.", "A non-collinear magnetic order, of which none was calculated, is likely to be lower.", "In its magnetic order, a distortion strains the crystal by up to 1.1% and shifts atoms by up to 0.09 Å, which is averaged out in the structure that is given."]}, "run_times": {"this_property": ["r²SCAN single point with independent-particle optics (11 atoms, 660 k-points, 73 empty bands, k·p interpolation between the k-points, spin-polarised): 38 min on 16 vCPUs (AMD EPYC)."]}}